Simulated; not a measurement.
{"formula": "Sc2PdAu", "space_group": "P4/mmm", "property": "Mössbauer parameters", "of": {"nucleus": "197Au"}, "method": {"name": "r²SCAN", "program": "dft", "known_error": "Those of linear gold(I) were 11 to 38% too small, and those of square-planar gold(III) up to 1.9 mm/s off, most of all where the measured one is near zero."}, "notes": ["Spin–orbit coupling is left out, which can move the gradients at and beside Au. In our tests it moved some heavy elements' by next to nothing, and Bi's in Bi₂Se₃ by over half.", "The line was fitted to shifts from −1.47 to +2.45 mm/s, so one outside that range may be further off."], "values": {"sites": {"Au": {"isomer_shift_mm_per_s": null, "quadrupole_splitting_mm_per_s": -0.33, "Vzz_1e21_V_per_m2": -3.09, "asymmetry": 0, "Vzz_axis": "along c"}}}, "structure": {"cell": {"a": 3.338, "c": 6.688}, "sites": [["Sc", "2g", 0, 0, 0.2428], ["Pd", "1c", 0.5, 0.5, 0], ["Au", "1d", 0.5, 0.5, 0.5]], "relaxed_in": "r²SCAN", "starting_structure": "a calculated one from the Alexandria database"}, "ground_state": {"method": "r²SCAN", "program": "dft", "energy_above_hull_meV_per_atom": 8, "magnetic_order": "none"}, "notes_on_the_results": {"notes": ["The parameters are for atoms at rest. Velocities are for the γ ray of 77.3 keV. The splitting has the sign of eQVzz, for the ground level's tabulated quadrupole moment Q of +547 mb (Stone, IAEA, INDC(NDS)-0833, 2021).", "At Au the isomer shift comes out as +5.91 mm/s.", "By Löwdin's projections in the DFT code, Au's d orbitals hold 9.60 electrons, and dxy + dx²−y² − (dxz + dyz)/2 − dz² is +0.01, with z along the axis of Vzz. These counts move charge from anions to cations, so they compare only between sites with like neighbours, and to about 0.03 electron. A positive imbalance makes Vzz more positive, but uneven p orbitals, which aren't counted, often outweigh it.", "The isomer shift is against a source in Pt, from the density at the nucleus by a straight line that is fitted to the measured shifts of 12 sites. It misses those by nearly a fifth of their range, so the shift isn't given as a value."]}, "run_times": {"this_property": ["r²SCAN single point with electric field gradients (4 atoms, 13,750 k-points): 66 s on 4 vCPUs (Intel Xeon).", "r²SCAN single point with electric field gradients on a coarser k-mesh as a check (4 atoms, 5,202 k-points): 66 s on 4 vCPUs (Intel Xeon).", "r²SCAN single point (4 atoms, 2,744 k-points): 20 s on 4 vCPUs (AMD EPYC).", "Together these used 10 vCPU-minutes."]}}